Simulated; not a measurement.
{"formula": "Ag2SiSe3", "space_group": "P2_1/c", "property": "point defect", "of": {"defect": "interstitial Ag"}, "method": {"name": "DD-RSH-CAM supercell at one k-point, with the atoms held where r²SCAN left them after a search in PBEsol, and corrected for its size", "program": "VASP 6.6.1, with our DFT code for the band gap and the permittivities, and pydefect 0.10.1 for the correction"}, "notes": ["Charges from +3 to −1 were calculated, in a supercell of 48 atoms whose images lie 9.8 Å apart. There, at one mean-value k-point, away from Γ, VASP relaxed ten defect structures with PBEsol, and then, with r²SCAN, the best at each charge that the defect held. A relaxation stops, often at its first step in the second functional, once it is predicted to gain under 4 meV more in the first or 8 meV in the second, and that gain is counted. One that runs out of steps may have up to 50 meV left. The size correction (after Kumagai and Oba) uses a static permittivity of 10.3 to 12.2 by axis.", "VASP then ran DD-RSH-CAM on four of the defect's structures and on the perfect cell, with the atoms held. Those are the states that were stable in r²SCAN or might become so, with any other spin that lay lowest in PBEsol but that neither of the two could hold, and the hybrid hasn't tested any other charge. The valence-band top is the perfect cell's highest level, moved by r²SCAN's step from its k-point to the true top, and the gap of 2.2 eV is DD-RSH-CAM's by our DFT code. DD-RSH-CAM's share of exact exchange falls from 100% at short range to 14% at long range, which is the inverse of the crystal's electronic permittivity, and is half way between at 0.4 Å.", "Where Ag has a partly filled d or f shell, its levels are less sure, since its structures and spins come from semilocal functionals, and a hybrid too can misplace such a shell.", "Only its likeliest places were calculated, so a lower one may have been missed. Only the nearest neighbours are listed, so longer bonds may be left out.", "A shallow level's depth isn't the hybrid's own, since the model takes its mass and permittivity from the study in r²SCAN.", "The remaining notes are on the crystal's structure and ground state.", "r²SCAN puts Cu's and Ag's filled d levels too high, so such a compound's gap is typically 0.6 to 1.1 eV too narrow, and can close."], "values": {"host_band_gap_eV": 2.16, "stable_charges": [1, 0], "transition_levels": [{"charges": "+1/0", "above_valence_band_eV": 2.14, "below_conduction_band_eV": 0.02, "kind": "shallow donor"}]}, "structure": {"cell": {"a": 6.865, "b": 6.967, "c": 13.838, "beta": 117.86}, "sites": [["Ag", "4e", 0.013, 0.1344, 0.3654], ["Ag", "4e", 0.266, 0.5412, 0.7605], ["Si", "4e", 0.341, 0.6551, 0.4993], ["Se", "4e", 0.0387, 0.7473, 0.8476], ["Se", "4e", 0.3448, 0.1772, 0.0239], ["Se", "4e", 0.3874, 0.6964, 0.1523]], "relaxed_in": "r²SCAN", "starting_structure": "a guess, made by putting other elements into another crystal's structure, and relaxing or resizing it with learned potentials"}, "ground_state": {"method": "r²SCAN", "program": "our DFT code", "energy_above_hull_meV_per_atom": 18, "magnetic_order": "none"}, "notes_on_the_results": {"notes": ["As the Fermi level rises through the gap, the defect's charge goes from +1 to 0. (+1/0) is shallow: no deeper state of its electron was found, and a hydrogen-like model with a calculated band mass of 0.18 free-electron masses binds it by roughly 0.02 eV. No negative state was found to be stable in the gap (though the crossing (+1/−1) lies only 0.42 eV inside the conduction band).", "Counting from the valence-band top, the study from r²SCAN's energies, in HSE06's gap of 1.7 eV, has (+1/0) shallow, about 0.02 eV from the conduction-band bottom by a hydrogen-like model.", "At a charge of +1, it has 4 Se at 2.64 to 2.72 Å and 3 Ag at 2.85 to 3.10 Å.", "These further numbers aren't settled. Another state at a charge of 0 isn't counted, since a carrier has a wide orbital, which in so small a cell gains too much by exchange with itself. If it is counted, then by DD-RSH-CAM's own states, at +1, 0 and −1, (+1/0) lies 0.49 eV inside the conduction band. The energy of so spread an electron depends on the cell. At its one k-point, the perfect crystal's lowest empty level lies 0.93 eV above the conduction-band bottom, and the electron gains up to 0.25 eV by exchange with itself.", "The remaining notes are on the crystal's structure and ground state.", "An estimate puts this formula's other structure higher. It rests on a stored DFT result in our DFT code's r²SCAN+rVV10, shifted by a fit to the scale of our DFT code's r²SCAN. Only the shift depends on a structure that a learned potential relaxed."], "on_the_method": {"known_error": "This sort of defect wasn't checked systematically, but donors' levels deeper than 0.1 eV were 0.4 eV from measured ones on average, and anion vacancies' 0.2 eV."}}, "run_times": {"this_property": ["Our DFT code, r²SCAN DFPT permittivity and Born charges with their ground state (24 atoms, 48 k-points, further k-points of its own for the field's response): 5.1 min on 16 vCPUs (AMD EPYC).", "Our DFT code, RPA@r²SCAN dielectric matrix at one q-point with its ground state (24 atoms, 2 k-points, 2,441 empty bands, 100 eV screening cutoff): 2.7 min on 16 vCPUs (AMD EPYC).", "Our DFT code, DD-RSH-CAM single point (24 atoms, 36 k-points): 8.2 min on 32 vCPUs (AMD EPYC).", "Our DFT code, DD-RSH-CAM's screened stand-in single point with band energies (24 atoms, 36 k-points, bands at 3 k-points): 12 min on 32 vCPUs (AMD EPYC).", "Our DFT code, r²SCAN single point (24 atoms, 18 k-points): 22 s on 4 vCPUs (AMD EPYC).", "Our DFT code, HSE06 single point with band energies (24 atoms, 36 k-points, bands at 3 k-points): 8.3 min on 32 vCPUs (AMD EPYC).", "Our DFT code, r²SCAN single point with band energies (24 atoms, 36 k-points, bands at 4 k-points): 13 s on 16 vCPUs (AMD EPYC).", "Our DFT code, r²SCAN DFPT Γ-point phonons, permittivity and Born charges with their ground state (24 atoms, 48 k-points, further k-points of its own for the field's response): 8.9 min on 16 vCPUs (AMD EPYC).", "pydefect, finite-size charge corrections, 12 runs: 2 to 5 s each on 4 vCPUs, summing to 35 s.", "Its runs, timed or not, include those on the perfect crystal, and the semilocal search for the defect's structures."]}}